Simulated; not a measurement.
{"molecule": "Rh(PMe3)", "what": "The cross section and rate for the ionisation of (trimethylphosphine)rhodium by electrons, with its polarisability, in the gas", "formula": "C3H9PRh", "ligands": {"PMe3": "trimethylphosphine"}, "about": "Each species is calculated as one molecule in vacuum, in its lowest form found. Molecules are chosen to fill series, and some have never been made.", "series": ["The ions of M(PMe3), in the gas", "The ions of RhL (L neutral), in the gas"], "method": {"structure": "The lowest form found of the neutral, a doublet, from starts that the learned potential OrbMol-v2 proposed. It was relaxed in ωB97X-D3(BJ), in PySCF.", "cross_section": "The binary-encounter-Bethe (BEB) model of Kim and Rudd (Phys. Rev. A 50, 3954), a formula with no fitted constant, on the binding and kinetic energies of Hartree–Fock orbitals from PySCF 2.15.1. Those are in def2-TZVP. The level with the largest share (63%) of the orbital that ωB97X-D3(BJ)'s ion lacks is moved to ωB97M-V's vertical ionisation energy, as is any that lies above that, and the others keep Hartree–Fock's energies, which are often too deep. The rates depend strongly on those levels, so they're rougher than the peak. It's the total over all the ions that a collision gives, but leaves out excitation followed by autoionisation. Orbitals of like energies are listed together. Atoms beyond Ne have that basis uncontracted, and SBKJC core potentials, after Huo and Kim (Chem. Phys. Lett. 319, 576). Ionisation from those cores is left out.", "on_G₀W₀'s_levels": "The same sum, on ωB97X-D3(BJ)'s orbitals in that basis, with their binding energies from PySCF's G₀W₀ (density-fitted, by analytic continuation), and with no level moved. Each estimates a band of the photoelectron spectrum, without spin–orbit coupling, though beyond about 20 eV a real band often breaks up into satellites. Levels that DFT puts deeper than 40 eV only keep DFT's energies, and are marked so. A level's make-up is Löwdin's, in the free atoms' orbitals. Each spin has levels of its own, which only roughly stand for the ion's multiplets.", "dipole_and_polarisability": "ωB97M-V without its VV10 term, in PySCF, with all electrons in x2c-TZVPPall and diffuse functions. The polarisability is the electronic part alone, from the dipole in small static fields."}, "checks_against_measurements": ["On 1 measured peak cross section of a transition metal's compound, BEB on Hartree–Fock's levels is off by 0.30 Å² (2.0%), but that is too few to judge. BEB on G₀W₀'s levels is off by 9.7%.", "The rates, and the cross sections away from the peak, aren't checked.", "On 23 measured first photoelectron bands of transition metals' compounds (mostly closed shells), G₀W₀ is off by a mean of 0.25 eV (2.6%) and at most 0.7 eV, which passes the limit of 5% that was set beforehand. Their deeper levels aren't checked.", "On 16 measured polarisabilities (of hydrides, halides, three metallocenes and OsO4), ωB97M-V is off by a mean of 0.31 Å³ (3.6%), which passes the limit of 6% that was set beforehand, as do its trends. It had no case like this one, so this counts as unchecked."], "doubts": ["Some of these results are doubtful; see the notes after them."], "vertical_ionisation_energy_eV": {"ωB97M-V": 6.29, "PBE0-D3(BJ)": 6.18, "r²SCAN-D4": 6.23, "B2GP-PLYP-D3(BJ)": 6.45, "CCSD(T)": 6.42}, "Hartree–Fock_orbitals_[binding_eV,kinetic_eV,electrons]": [[4.9, 15.3, 1, "moved to the ionisation energy"], [8.6, 39.6, 1], [10.0, 70.1, 3], [11.0, 71.4, 3], [11.6, 29.3, 1], [12.1, 76.8, 1], [13.1, 31.0, 4], [13.3, 53.3, 1], [14.9, 27.5, 2], [15.4, 26.5, 4], [16.2, 24.1, 4], [16.8, 22.8, 2], [20.2, 22.8, 2], [25.8, 33.6, 4], [28.4, 24.8, 2], [61.0, 64.9, 3], [64.8, 64.8, 3], [98.8, 43.2, 1], [101.8, 43.0, 1], [305.7, 435.9, 6]], "BEB_cross_section_Å²": {"8 eV": 0.538, "10 eV": 1.21, "12 eV": 2.14, "15 eV": 3.94, "20 eV": 7.71, "30 eV": 13.0, "50 eV": 17.2, "70 eV": 17.9, "100 eV": 17.3, "200 eV": 13.7, "500 eV": 8.05, "1000 eV": 4.88}, "its_peak": {"eV": 71, "Å²": 17.9}, "BEB_rate_coefficient_for_Maxwellian_electrons_m³_per_s": {"kT = 2 eV": {"with_the_methods'_highest_and_lowest_ionisation_energies": [1.4e-15, 1.6e-15]}, "kT = 3 eV": {"with_the_methods'_highest_and_lowest_ionisation_energies": [6.9e-15, 7.5e-15]}, "kT = 5 eV": {"with_the_methods'_highest_and_lowest_ionisation_energies": [3.2e-14, 3.4e-14]}}, "on_G₀W₀'s_levels": {"G₀W₀_levels_[binding_eV,kinetic_eV,electrons,make-up]": [[6.0, 43.0, 1, "51% Rh 4d, 32% Rh 5s"], [6.6, 43.0, 1, "48% Rh 4d, 30% Rh 5s"], [7.2, 68.1, 3, "94% Rh 4d"], [7.7, 69.2, 3, "94% Rh 4d"], [8.3, 73.7, 1, "100% Rh 4d"], [10.3, 37.1, 1, "38% P 3p, 30% Rh 4d"], [10.5, 39.8, 1, "36% Rh 4d, 35% P 3p"], [11.8, 30.0, 4, "58% C 2p, 20% P 3p"], [13.6, 28.2, 2, "58% C 2p, 40% H 1s"], [14.0, 26.8, 4, "59% C 2p, 36% H 1s"], [14.8, 24.3, 4, "58% C 2p, 30% H 1s"], [15.2, 22.8, 2, "56% C 2p, 30% H 1s"], [17.7, 23.3, 2, "37% C 2p, 28% P 3s"], [22.3, 34.4, 4, "52% C 2s, 36% H 1s"], [24.1, 24.6, 2, "41% C 2s, 24% H 1s"], [53.8, 65.0, 4, "100% Rh 4p", "DFT's"], [54.8, 65.2, 2, "100% Rh 4p", "DFT's"], [87.4, 43.7, 2, "99% Rh 4s", "DFT's"], [279.3, 435.5, 6, "99% C 1s", "DFT's"]], "BEB_cross_section_Å²": {"8 eV": 0.814, "10 eV": 2.46, "12 eV": 4.13, "15 eV": 6.99, "20 eV": 12.0, "30 eV": 18.4, "50 eV": 22.9, "70 eV": 23.5, "100 eV": 22.4, "200 eV": 17.4, "500 eV": 10.1, "1000 eV": 6.08}, "its_peak": {"eV": 66, "Å²": 23.5}, "BEB_rate_coefficient_for_Maxwellian_electrons_m³_per_s": {"kT = 2 eV": 2.7e-15, "kT = 3 eV": 1.3e-14, "kT = 5 eV": 5.4e-14, "kT = 10 eV": 2.1e-13}, "agreement": "Its first level, at 5.99 eV, is 5% below ωB97M-V's vertical ionisation energy without its spin–orbit shift. Its peak is 31% above that on Hartree–Fock's levels, and its rate at kT = 3 eV is 75% above theirs."}, "in_ωB97M-V": {"dipole_moment_D": 0.79, "mean_polarisability_Å³": 16.7}, "atoms_in_ωB97X-D3(BJ)_Å": "Rh 0.000 0.000 0.000; C -0.575 3.356 -0.231; P 0.624 2.002 -0.517; C 2.099 2.667 0.339; C 1.076 2.313 -2.263; H -0.843 3.383 0.835; H -0.161 4.333 -0.529; H -1.491 3.157 -0.806; H 2.958 2.010 0.143; H 2.336 3.689 0.001; H 1.917 2.675 1.423; H 1.382 3.360 -2.421; H 0.215 2.083 -2.908; H 1.902 1.645 -2.548", "notes_on_the_results": {"doubts": ["Hartree–Fock's electronic state is only partly like DFT's, so the sum on its levels is rougher than usual."]}, "run_times": ["ωB97X-D3(BJ) relaxations of a neutral species, with its vibrations, and its single points in four functionals and with spin–orbit coupling, and its ions at that structure, its Hartree–Fock orbitals and its dipole in small fields, in PySCF (14 atoms): 1,160 s on 8 vCPUs (Intel Xeon).", "ωB97X-D3(BJ) single points of a neutral and its cation, with the neutral's Hartree–Fock orbitals and G0W0 levels, in PySCF (14 atoms): 141 s on 4 vCPUs (AMD EPYC)."]}